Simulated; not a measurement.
{"formula": "Ca2Fe2O5", "space_group": "Ima2", "property": "magnetic ground state among collinear orders", "method": {"name": "r²SCAN+U (U = 2.5 eV on Fe)", "program": "dft", "known_error": "On oxides and halides with a U in our tests, it told rightly whether a magnet has a net moment or is an antiferromagnet in 158 of 184, missed measured ordered moments by 0.3 μB on average, and gave an order to 10 of 11 that really have none. Its competing phases and elements may have used one too. Put on one zero, their energies agreed within 0.13 meV per atom in nine of ten, but about one magnetic run in fifty ended in another state."}, "notes": ["The moments are spins alone, and a site's is that within a sphere whose radius is about 0.4 of its atom's shortest bond.", "A label such as Fe1 counts that element's sites, in the structure's order.", "In our tests on oxides, the gap in r²SCAN with a U missed measured ones by 0.5 eV on average, and was about as often too wide as too narrow."], "caution": "Some of these results are doubtful; see the notes after them.", "values": {"magnetic_order": "antiferromagnetic", "kind_of_order_is_decided_in_this_method": true, "net_moment_μB_per_formula_unit": 0.0, "site_moments_μB": {"Fe1": [3.87, -3.87], "Fe2": [3.68, -3.68], "O3": [0.11, -0.11]}, "list_of_orders": [{"order": "the ground state's order (spins opposed in all of the Fe2–Fe2 pairs at 3.41 Å, all of the Fe1–Fe2 pairs at 3.70 Å and all of the Fe1–Fe1 pairs at 3.92 Å)", "energy_meV_per_magnetic_atom": -231}, {"order": "spins opposed in all of the Fe2–Fe2 pairs at 3.41 Å, half of the Fe1–Fe2 pairs at 3.70 Å and all of the Fe1–Fe1 pairs at 3.92 Å", "energy_meV_per_magnetic_atom": -195}, {"order": "spins opposed in all of the Fe2–Fe2 pairs at 3.41 Å, none of the Fe1–Fe2 pairs at 3.70 Å and all of the Fe1–Fe1 pairs at 3.92 Å", "energy_meV_per_magnetic_atom": -156}, {"order": "parallel spins", "energy_meV_per_magnetic_atom": 0}]}, "structure": {"cell": {"a": 14.662, "b": 5.623, "c": 5.425}, "sites": [["Ca", "8c", 0.107, 0.0264, 0], ["Fe", "4a", 0, 0, 0.4863], ["Fe", "4b", 0.25, 0.5679, 0.0356], ["O", "4b", 0.25, 0.6236, 0.3852], ["O", "8c", 0.0158, 0.7455, 0.2377], ["O", "8c", 0.1405, 0.0738, 0.4543]], "relaxed_in": "r²SCAN+U (U = 2.5 eV on Fe)", "starting_structure": "a calculated one from the Materials Project"}, "ground_state": {"method": "r²SCAN+U", "program": "dft", "energy_above_hull_meV_per_atom": 0}, "notes_on_the_results": {"notes": ["By their coarse meshes of k-points, the list's energies can be several meV off.", "Spins are opposed in all of the Fe2–Fe2 pairs at 3.40 Å and in all of the Fe1–Fe2 pairs at 3.70 Å. The pairs that O bridges at over 140° are Fe–O–Fe at 3.91 Å (166°), all opposed.", "This is the lowest state found from ten collinear starts. The list's distances and energies, per Fe, are from rougher runs with fewer k-points, on the structure relaxed from parallel spins. With the two compared states relaxed and with the full k-points, this state lies 240 meV per Fe below parallel spins. The list leaves out further states, from −146 up."]}}